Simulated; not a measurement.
{"formula": "Mg2ZnO3", "space_group": "Cc", "property": "dielectric response", "method": {"name": "r²SCAN perturbation theory, at 0 K", "program": "dft", "known_error": "In our tests against measurements, in r²SCAN, electronic permittivities of main-group and closed-shell compounds were typically 4% too high (65 crystals), and static ones under 20 were 4% off (85, mostly measured at room temperature)."}, "notes": ["The indices and the reflectance, at normal incidence, hold well below the gap and above the vibrations, and the polarisability is by Clausius and Mossotti's relation. A single permittivity is a mean over directions, and the single index and the reflectance follow from the mean electronic permittivity. The principal indices are listed lowest first, and the birefringence is their spread.", "Tensors have x along a and y in the plane of a and b, and a Born tensor is that of the atom at its site's listed position, with a row for each direction of the field. An element's sites are numbered in the structure's order.", "The listed frequencies are harmonic, at Γ and transverse, with each degenerate set given once. Stability away from Γ wasn't calculated.", "The static permittivity is for a cell that keeps its shape, so it leaves out any part from a piezoelectric strain.", "The remaining notes are on the crystal's structure and ground state.", "The gap in r²SCAN is typically 20 to 30% too narrow, by our tests."], "caution": "The crystal's structure or ground state is in some doubt; see the notes after the results.", "structure": {"cell": {"a": 5.581, "b": 9.655, "c": 5.591, "beta": 109.63}, "sites": [["Mg", "4a", 0, 0.0829, 0], ["Mg", "4a", 0.0025, 0.251, 0.5004], ["Zn", "4a", 0.0031, 0.416, 0.0025], ["O", "4a", 0.3751, 0.0837, 0.1251], ["O", "4a", 0.3763, 0.2515, 0.6271], ["O", "4a", 0.3798, 0.4159, 0.1264]], "relaxed_in": "r²SCAN", "starting_structure": "a calculated one from the Alexandria database"}, "values": {"static_permittivity": 6.47, "electronic_permittivity": 3.21, "ionic_permittivity": 3.26, "refractive_index": 1.79, "principal_refractive_indices": [1.79, 1.79, 1.798], "birefringence": 0.008, "reflectance_below_the_gap": 0.081, "electronic_polarisability_Å3_per_formula_unit": 7.19, "static_permittivity_tensor": [[6.43, 0, -0.04], [0, 6.44, 0], [-0.04, 0, 6.54]], "electronic_permittivity_tensor": [[3.21, 0, -0.01], [0, 3.2, 0], [-0.01, 0, 3.23]], "born_charges_e": [{"site": "Mg1", "mean": 1.87, "tensor": [[1.87, 0.1, 0.08], [-0.1, 1.88, 0], [0.09, 0, 1.85]]}, {"site": "Mg2", "mean": 1.87, "tensor": [[1.88, 0.08, -0.04], [-0.11, 1.87, -0.07], [-0.04, 0.07, 1.85]]}, {"site": "Zn", "mean": 1.94, "tensor": [[1.93, -0.01, -0.05], [-0.01, 1.92, -0.08], [-0.06, 0.09, 1.99]]}, {"site": "O1", "mean": -1.93, "tensor": [[-1.79, 0.12, 0.05], [0.12, -1.89, -0.09], [0.06, -0.08, -2.11]]}, {"site": "O2", "mean": -1.88, "tensor": [[-1.84, 0.15, 0.07], [0.13, -2.0, -0.11], [0.07, -0.07, -1.79]]}, {"site": "O3", "mean": -1.87, "tensor": [[-2.04, 0.03, -0.1], [0.01, -1.79, -0.01], [-0.11, -0.01, -1.79]]}], "infrared_active_frequencies_cm-1": [119, 120, 148, 168, 194, 203, 228, 251, 283, 286, 347, 367, 375, 384, 431, 432, 464, 472, 476, 482, 501, 514, 516, 523, 524, 527, 529, 529, 547, 548, 549, 552, 554], "permittivity_that_each_adds": [0.0, 0.0, 0.0, 0.04, 0.03, 0.01, 0.05, 0.01, 0.05, 0.01, 0.07, 0.01, 0.03, 0.01, 0.54, 0.12, 0.49, 0.06, 0.74, 0.08, 0.03, 0.01, 0.03, 0.01, 0.0, 0.14, 0.33, 0.2, 0.07, 0.01, 0.04, 0.04, 0.0], "other_optical_frequencies_cm-1": [], "highest_polar_longitudinal_frequency_cm-1": 680}, "ground_state": {"method": "r²SCAN", "program": "dft", "energy_above_hull_meV_per_atom": 94, "magnetic_order": "none"}, "notes_on_the_results": {"notes": ["Of the 3.26 that the ions add to the mean permittivity, 0.74 comes from the vibration at 476 cm⁻¹ (kinetic energy 64% O and 34% Mg), 0.54 from that at 431 cm⁻¹ (79% O and 13% Mg) and 0.49 from that at 464 cm⁻¹ (51% O and 47% Mg). The polar vibrations' mean frequency, weighted by what each adds and taken over inverse squares, is 449 cm⁻¹. That leaves out those under 228 cm⁻¹, which together add only 0.08.", "The lowest optical vibration's kinetic energy is 61% Zn, 20% O and 19% Mg, and the highest one's 96% O.", "The remaining notes are on the crystal's structure and ground state.", "Another structure of this formula, one from the Materials Project in space group P-3m1, lies 60 meV per atom below the crystal."]}, "run_times": {"this_property": ["r²SCAN DFPT Γ-point phonons, permittivity and Born charges with their ground state (12 atoms, 4×4×4 k-mesh, further k-points of its own for the field's response): 20 s on 16 vCPUs (AMD EPYC)."]}}